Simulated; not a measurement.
{"material": "amorphous SiO₂/largely crystalline HfO₂ with an oxide layer of 50% Dy and 50% Ra", "family": "dipole layers between amorphous silica and largely crystalline hafnia", "design": {"dopant": "Dy", "codopant": "Ra", "share": 50}, "added_cations_1e14_per_cm2": {"Dy": 3.63, "Ra": 3.63}, "method": "Learned potentials made this structure. NEP89 quenched the two films, and PET-MAD relaxed them, and then, with every mass set to 25 u, melted the middle of the stack at 5000 K, held it at 3200 K for 4.5 ps, cooled it to 1400 K in 9 ps and then to 100 K, and relaxed it. r²SCAN in our DFT code at 500 eV (PAW, Γ point, dipole correction) then relaxed it for up to 12 steps, towards 0.12 eV/Å. Atoms tagged 0 stayed where the potentials put them, and those tagged 2 moved as one body. The undoped stacks' and crystalline oxides' values were calculated beforehand in our DFT code, with the same PAW files. A threshold shift is the vacuum step of a blank, which is the same stack with a layer of HfO₂, less this stack's. The learned potential is poor for open 4f shells, so it melted Y in place of Dy, and only the DFT relaxation tells the two apart. There Dy is trivalent, with its 4f electrons held in the core, so their levels are left out of the gap.", "check_against_measurements": "This method missed its check: for six elements, differences between mean shifts were 0.32 V off, where 0.25 was allowed and predicting no change gives 0.44. That supports a large change's direction, and not its size. The other quantities are unchecked. Measured with Dy alone, in other stacks: about −0.25 V from a 1 nm cap, of which an unknown share reached the interface (Van Elshocht et al., Journal of Vacuum Science and Technology B 27, 209, 2009). No measured shift was compared for Ra.", "limits": "There is no silicon channel, gate metal or fixed charge, and the layer was put at the interface by hand. The potentials have no explicit long-range electrostatics. PET-MAD's energies favour large dipoles more than r²SCAN's do, so it probably exaggerates differences between layers. The slab's free faces can set its gap. The melt's height is fixed by an assumed volume for each oxide, which the added thickness mostly repeats.", "note": "This is one small glass. Its step scatters from glass to glass by 0.6 to 1.2 V, depending on the layer, so only the mean of many is a prediction. A state's shares are as our DFT code divides it among the atoms, and another division would give other shares.", "caution": "Some of these results are doubtful; see the notes after them.", "zero_of_the_shifts": "The blank only adds HfO₂ to HfO₂, which should shift nothing, yet its vacuum step lies 0.26 ± 0.05 V from that of the stack with no layer, for an unknown cause. So the zero of these shifts is unsure by about that much, and those from the blank were mostly more negative than the measured ones.", "threshold_shift_of_all_cells_V": {"mean": -0.805, "standard_error": 0.084, "cells": 126, "mean_from_the_stack_with_no_layer": -0.534}, "r2SCAN": {"vacuum_step_hafnia_less_silica_eV": -2.206, "slab_gap_eV": 3.476, "highest_filled_state_shares": {"O": 0.95, "Si": 0.04, "Hf": 0.0, "Ra": 0.0, "Dy": 0.0}, "lowest_empty_state_shares": {"O": 0.45, "Si": 0.0, "Hf": 0.54, "Ra": 0.01, "Dy": 0.0}, "threshold_shift_V": 0.278, "largest_force_left_eV_per_angstrom": 0.101, "dopants": {"Dy": {"effective_coordination_number": 4.98, "oxygen_bond_angstrom": 2.256, "share_of_its_oxygens_on_Si": 0.71, "share_of_its_oxygens_on_Hf": 0.38}, "Ra": {"effective_coordination_number": 5.86, "oxygen_bond_angstrom": 2.772, "share_of_its_oxygens_on_Si": 0.43, "share_of_its_oxygens_on_Hf": 0.62}}, "Si_O_Si_bridges": 41, "oxygens_on_one_Si": 14, "O_O_bonds": 0}, "structure_from_the_learned_potentials": {"cell_angstrom": [10.5, 10.5, 29.0], "elements": "O O O O Si O O Si Si Si O O Si O O O O Si Si O O O O O Si Si O Si O O O O O Si Si Si O Si Si Si Si O O O O O O Si O O O O O O O O O O Si Si Si O O Si O O Si O O O Si O O O O O Hf O O Hf O O O O Hf O O O O O O O Hf O Hf O Hf O O Hf O O Hf Hf Hf Hf O Hf Hf O O Hf O O Hf O O O O O O Hf Hf O Hf O O O O O Hf Hf Hf O O Hf O Hf O O Hf O O O O Ra O Dy O Dy O Ra O O Ra Ra O O O Dy Dy O", "tags": "101101000001100010010001011001010111111110001101100101011110111010010001211112222122122111112211122211121112211212122121211121121212222212211222111111111111111111", "positions_angstrom": [[2.973, 9.026, 9.286], [8.428, 9.501, 7.155], [1.124, 2.657, 9.425], [9.557, 3.882, 16.1], [6.46, 1.243, 5.679], [6.385, 5.109, 12.027], [7.334, 5.438, 5.396], [0.918, 10.482, 6.193], [5.293, 10.36, 7.923], [8.407, 6.592, 5.854], [3.147, 2.494, 5.762], [10.0, 5.965, 14.46], [7.341, 8.035, 11.016], [2.041, 4.934, 5.732], [6.105, 4.55, 7.645], [6.341, 0.931, 7.271], [5.394, 0.163, 9.514], [0.314, 2.493, 8.006], [7.405, 8.448, 7.851], [0.989, 10.42, 10.028], [0.814, 1.424, 6.915], [8.409, 8.034, 5.024], [5.873, 8.886, 7.462], [5.018, 5.382, 9.692], [0.693, 5.272, 6.6], [5.578, 1.657, 10.304], [3.894, 5.491, 12.022], [3.574, 0.929, 5.807], [9.287, 2.164, 8.399], [4.693, 2.776, 9.55], [3.861, 0.274, 7.283], [4.985, 1.201, 11.71], [2.281, 0.068, 5.295], [1.397, 9.22, 8.974], [8.637, 10.435, 12.208], [2.597, 6.48, 11.823], [1.407, 6.329, 12.924], [0.759, 6.454, 9.381], [8.619, 2.003, 9.898], [1.138, 5.983, 14.5], [0.956, 0.022, 11.654], [7.872, 6.982, 7.346], [10.147, 10.115, 5.244], [5.003, 0.852, 5.009], [8.294, 0.75, 13.539], [0.425, 8.034, 9.492], [0.218, 3.897, 7.264], [8.858, 4.926, 15.103], [0.769, 1.628, 11.902], [9.927, 5.966, 5.829], [1.153, 6.205, 7.827], [5.721, 7.503, 11.096], [7.592, 0.254, 5.018], [2.37, 10.223, 12.378], [3.555, 4.084, 7.772], [8.819, 0.632, 10.718], [10.171, 9.785, 12.369], [1.723, 4.597, 15.029], [0.551, 2.924, 10.927], [6.264, 4.364, 6.014], [5.279, 5.879, 11.179], [9.394, 3.122, 10.832], [2.117, 6.314, 10.317], [4.898, 4.13, 8.686], [7.044, 2.274, 10.001], [6.743, 2.852, 5.564], [3.355, 4.049, 6.147], [1.07, 4.089, 11.851], [0.94, 9.397, 7.397], [4.732, 4.597, 5.458], [8.635, 9.6, 5.546], [7.537, 8.456, 9.462], [4.619, 9.56, 22.176], [7.743, 1.647, 17.483], [10.398, 6.516, 17.447], [6.196, 3.346, 19.364], [9.782, 6.216, 19.305], [7.388, 0.814, 23.936], [2.09, 9.559, 21.97], [0.848, 2.561, 23.558], [7.387, 7.816, 23.947], [8.627, 4.389, 20.279], [7.387, 4.309, 23.942], [4.944, 4.315, 23.984], [4.126, 9.545, 19.167], [4.944, 7.809, 23.987], [4.623, 2.563, 22.171], [8.849, 7.817, 20.41], [4.423, 0.997, 17.885], [0.862, 4.886, 19.621], [4.907, 5.894, 19.361], [2.031, 9.907, 18.653], [6.093, 2.561, 23.564], [9.866, 9.56, 22.179], [4.308, 2.433, 19.347], [1.709, 1.949, 16.034], [8.229, 2.478, 19.14], [4.946, 0.813, 23.987], [7.339, 6.069, 21.987], [6.091, 9.56, 23.568], [7.387, 9.393, 11.927], [6.117, 9.192, 18.961], [2.769, 0.41, 16.683], [0.842, 6.061, 23.56], [1.148, 2.835, 20.044], [0.661, 9.615, 20.041], [0.622, 0.981, 20.483], [3.505, 7.811, 22.456], [6.087, 6.062, 23.568], [3.333, 4.094, 20.36], [10.158, 2.753, 18.62], [8.752, 7.813, 22.469], [3.923, 0.046, 15.097], [7.337, 9.562, 21.983], [6.639, 5.286, 20.042], [4.622, 6.063, 22.168], [10.2, 4.315, 23.989], [8.278, 0.858, 20.324], [2.141, 7.814, 23.934], [3.879, 0.788, 20.357], [9.868, 6.064, 22.175], [2.794, 6.043, 19.746], [7.896, 9.486, 19.751], [3.68, 8.739, 17.318], [3.508, 4.312, 22.452], [7.708, 6.19, 18.723], [9.611, 9.625, 18.728], [2.094, 2.564, 21.97], [5.201, 3.824, 14.617], [2.141, 4.308, 23.927], [6.189, 5.351, 14.029], [3.51, 0.811, 22.453], [8.756, 4.313, 22.467], [10.201, 0.812, 23.987], [9.87, 2.565, 22.175], [0.846, 9.559, 23.56], [2.596, 6.115, 17.78], [8.758, 0.812, 22.464], [2.141, 0.809, 23.924], [7.535, 5.756, 15.596], [1.52, 7.836, 17.365], [2.092, 6.068, 21.974], [10.199, 7.809, 23.991], [7.343, 2.567, 21.981], [2.427, 2.656, 18.532], [5.671, 6.972, 17.078], [5.046, 6.998, 14.459], [4.042, 9.53, 11.034], [3.264, 7.891, 12.245], [9.467, 5.26, 11.954], [10.099, 5.549, 9.936], [3.001, 2.806, 13.336], [8.202, 4.305, 13.738], [3.535, 7.95, 20.284], [9.836, 0.854, 15.784], [6.264, 1.551, 15.236], [1.359, 9.546, 16.142], [1.008, 7.532, 19.523], [1.827, 7.187, 15.346], [3.337, 8.518, 14.38], [1.065, 3.984, 17.042], [8.326, 7.006, 11.676]]}, "structure_after_r2SCAN": {"cell_angstrom": [10.5, 10.5, 29.0], "elements": "O O O O Si O O Si Si Si O O Si O O O O Si Si O O O O O Si Si O Si O O O O O Si Si Si O Si Si Si Si O O O O O O Si O O O O O O O O O O Si Si Si O O Si O O Si O O O Si O O O O O Hf O O Hf O O O O Hf O O O O O O O Hf O Hf O Hf O O Hf O O Hf Hf Hf Hf O Hf Hf O O Hf O O Hf O O O O O O Hf Hf O Hf O O O O O Hf Hf Hf O O Hf O Hf O O Hf O O O O Ra O Dy O Dy O Ra O O Ra Ra O O O Dy Dy O", "tags": "101101000001100010010001011001010111111110001101100101011110111010010001211112222122122111112211122211121112211212122121211121121212222212211222111111111111111111", "positions_angstrom": [[2.958, 9.098, 9.332], [8.428, 9.501, 7.155], [1.156, 2.662, 9.394], [9.97, 3.481, 15.866], [6.46, 1.243, 5.679], [6.368, 4.928, 11.997], [7.334, 5.438, 5.396], [0.918, 10.482, 6.193], [5.293, 10.36, 7.923], [8.407, 6.592, 5.854], [3.147, 2.494, 5.762], [10.127, 5.786, 14.512], [7.347, 7.95, 11.012], [2.041, 4.934, 5.732], [6.105, 4.55, 7.645], [6.341, 0.931, 7.271], [5.414, 0.167, 9.504], [0.314, 2.493, 8.006], [7.405, 8.448, 7.851], [0.865, 10.51, 9.862], [0.814, 1.424, 6.915], [8.409, 8.034, 5.024], [5.873, 8.886, 7.462], [4.999, 5.361, 9.714], [0.693, 5.272, 6.6], [5.618, 1.659, 10.28], [3.878, 5.5, 12.044], [3.574, 0.929, 5.807], [9.287, 2.164, 8.399], [4.692, 2.758, 9.538], [3.861, 0.274, 7.283], [5.104, 1.185, 11.707], [2.281, 0.068, 5.295], [1.392, 9.259, 8.958], [8.699, 10.351, 12.139], [2.623, 6.533, 11.822], [1.316, 6.331, 12.793], [0.82, 6.496, 9.376], [8.621, 2.037, 9.893], [1.261, 5.859, 14.361], [0.942, 0.059, 11.482], [7.872, 6.982, 7.346], [10.147, 10.115, 5.244], [5.003, 0.852, 5.009], [8.459, 0.584, 13.53], [0.446, 8.062, 9.495], [0.218, 3.897, 7.264], [9.122, 4.541, 15.018], [0.693, 1.623, 11.857], [9.927, 5.966, 5.829], [1.153, 6.205, 7.827], [5.74, 7.418, 11.146], [7.592, 0.254, 5.018], [2.408, 10.332, 12.075], [3.555, 4.084, 7.772], [8.758, 0.654, 10.707], [10.233, 9.705, 12.197], [1.936, 4.481, 14.766], [0.573, 2.927, 10.889], [6.264, 4.364, 6.014], [5.289, 5.798, 11.222], [9.423, 3.161, 10.79], [2.201, 6.424, 10.293], [4.898, 4.13, 8.686], [7.05, 2.33, 9.95], [6.743, 2.852, 5.564], [3.355, 4.049, 6.147], [1.173, 4.069, 11.781], [0.94, 9.397, 7.397], [4.732, 4.597, 5.458], [8.635, 9.6, 5.546], [7.517, 8.412, 9.465], [5.326, 9.501, 21.939], [8.286, 1.239, 17.467], [10.898, 6.237, 17.358], [6.832, 3.264, 19.082], [10.4, 6.057, 19.258], [8.095, 0.755, 23.698], [2.797, 9.5, 21.732], [1.555, 2.502, 23.321], [8.095, 7.758, 23.71], [9.265, 4.314, 20.087], [8.095, 4.25, 23.705], [5.652, 4.256, 23.747], [4.749, 9.423, 18.922], [5.651, 7.75, 23.75], [5.33, 2.504, 21.934], [9.541, 7.795, 20.194], [4.974, 0.888, 17.581], [1.508, 4.765, 19.603], [5.6, 5.923, 18.975], [2.732, 9.967, 18.546], [6.8, 2.502, 23.327], [10.573, 9.501, 21.942], [4.933, 2.324, 19.027], [2.157, 1.783, 15.862], [8.798, 2.354, 18.916], [5.653, 0.754, 23.75], [8.046, 6.01, 21.749], [6.798, 9.501, 23.33], [7.44, 9.309, 11.916], [6.771, 9.186, 18.773], [3.217, 0.257, 16.512], [1.55, 6.002, 23.323], [1.722, 2.721, 19.835], [1.334, 9.542, 19.826], [1.191, 0.882, 20.359], [4.212, 7.752, 22.218], [6.794, 6.003, 23.33], [4.151, 4.057, 20.118], [10.738, 2.661, 18.43], [9.459, 7.754, 22.232], [4.305, -0.228, 14.919], [8.045, 9.503, 21.745], [7.206, 5.204, 19.806], [5.329, 6.004, 21.93], [10.907, 4.256, 23.752], [8.971, 0.798, 20.147], [2.848, 7.755, 23.696], [4.614, 0.73, 20.121], [10.575, 6.006, 21.937], [3.513, 5.934, 19.469], [8.574, 9.473, 19.508], [4.228, 8.476, 17.178], [4.215, 4.253, 22.215], [8.359, 6.136, 18.615], [10.3, 9.547, 18.486], [2.802, 2.504, 21.732], [5.358, 3.539, 14.528], [2.848, 4.249, 23.69], [6.432, 4.994, 14.013], [4.217, 0.752, 22.216], [9.463, 4.254, 22.23], [10.908, 0.754, 23.75], [10.578, 2.506, 21.938], [1.553, 9.5, 23.322], [3.085, 5.866, 17.56], [9.465, 0.753, 22.227], [2.848, 0.75, 23.686], [7.76, 5.129, 15.693], [1.978, 7.552, 17.2], [2.799, 6.008, 21.737], [10.906, 7.75, 23.754], [8.05, 2.508, 21.744], [3.017, 2.578, 18.345], [6.743, 7.237, 16.828], [5.507, 6.727, 14.501], [4.09, 9.522, 11.065], [3.308, 7.897, 12.401], [9.637, 5.271, 11.936], [10.184, 5.566, 9.924], [3.155, 2.616, 13.147], [8.437, 4.1, 13.593], [4.194, 7.855, 20.081], [10.224, 0.593, 15.623], [6.545, 1.346, 15.129], [1.858, 9.34, 16.122], [1.648, 7.435, 19.302], [2.049, 7.015, 15.178], [3.86, 8.165, 14.527], [1.545, 3.755, 16.783], [8.315, 6.895, 11.658]]}, "notes_on_the_results": {"known_limit": "Where our DFT code holds a lanthanide's 4f shell in the core, it uses pslibrary's PAW files with an added f projector. That projector was set by agreement with VASP, so a repeat in VASP isn't wholly independent. "}, "run_times": ["melt and quench of 2 cells with the learned potential PET-MAD, 64 runs (162 atoms): 3,016 to 5,166 s each on 4 vCPUs (AMD EPYC, Intel Xeon).", "r²SCAN relaxation in our DFT code, 126 runs (162 atoms): 286 to 3,027 s each on 16 vCPUs (AMD EPYC, Intel Xeon).", "HSE06 single point in our DFT code, 4 runs (162 atoms): 567 to 840 s each on 16 vCPUs (AMD EPYC)."]}